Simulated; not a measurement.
{"formula": "Sc6Cu5Ag", "space_group": "Cmmm", "property": "optical response and colour of a metal", "method": {"name": "r²SCAN", "program": "dft", "known_error": "In our tests on 21 metals, its reflectance near 633 nm missed the measured one by 4 percentage points in the median, but by 19 to 28 in copper, TiN and AuAl₂, and in an earlier test by 38 in VN."}, "notes": ["The spectrum is that of independent particles, without local fields or spin–orbit coupling. The free electrons' damping isn't calculated, but taken as 0.1 eV. The transitions between bands are smeared by 0.1 eV, and their lifetimes, which would smooth peaks and dips, are left out.", "A reflectance is a flat surface's at normal incidence, and the colour is that of its mirror reflection in daylight. They and ε are means over polarisations. The film is free-standing and has that mean ε, and the sunlight is AM1.5G. The sphere is far smaller than the wavelength, and a value for a range is a mean over photon energy. The dip is the lowest clear local minimum from 390 to 750 nm, and its place is only rough.", "r²SCAN puts the filled d bands of Cu too high, so any transitions from them begin too low, in a true metal by some tenths of an eV.", "The lowest plasmon is taken as the first energy at which ε₁ rises through zero with an ε₂ under 2, or under 5 if that zero is sharp. The strongest peak of energy loss can lie far higher. Over 8 eV ε₁ often grazes zero, so the plasmon can be many eV wide, and another zero could have counted. Its energy hasn't been tested against measurement."], "values": {"unscreened_plasma_energy_of_free_electrons_eV": 4.91, "least_unscreened_plasma_energy_over_polarisations_eV": 4.85, "polarisation_of_plasmon_and_onset": "none, as they are those of the mean ε", "lowest_plasmon_eV": 12.62, "interband_onset_eV": null, "reflectance_percent": {"450 nm": 30, "550 nm": 37, "633 nm": 47, "650 nm": 49}, "permittivity_at_633_nm": {"ε1": -2.8, "ε2": 7.0}, "dip_in_reflectance": {"wavelength_nm": 480, "reflectance_percent": 28}, "interband_ε2": {"0.5 eV": 85, "0.75 eV": 27, "1 eV": 10, "1.25 eV": 7.1, "1.5 eV": 6.3, "2 eV": 6.6, "3 eV": 8.3, "5 eV": 8.1}, "plasmonic_quality_−ε1/ε2_at_633_nm": 0.41, "colour_CIELAB": {"L*": 68, "a*": 8, "b*": 10, "C*": 13}, "sunlight_absorbed_by_an_opaque_piece_percent": 40, "daylight_through_a_10_nm_film_percent": 54, "width_of_hyperbolic_range_eV": 0.0, "absorption_of_a_small_sphere_in_water_um2_per_um3": {"400 to 700 nm": 27, "700 to 1350 nm": 9.3}, "mean_interband_ε2_from_800_to_2500_nm": 21}, "structure": {"cell": {"a": 4.617, "b": 13.849, "c": 6.553}, "sites": [["Sc", "4k", 0, 0, 0.2415], ["Sc", "8n", 0, 0.3296, 0.2458], ["Cu", "2b", 0.5, 0, 0], ["Cu", "4i", 0, 0.1644, 0], ["Cu", "4j", 0, 0.1656, 0.5], ["Ag", "2c", 0.5, 0, 0.5]], "relaxed_in": "r²SCAN", "starting_structure": "a calculated one from the Alexandria database"}, "ground_state": {"method": "r²SCAN", "program": "dft", "energy_above_hull_meV_per_atom": 10, "magnetic_order": "none"}, "notes_on_the_results": {"notes": ["The free electrons' plasma energy is 4.91 eV (4.9 along a, 4.8 along b and 5.0 along c). The mean ε₁ first rises through zero at 2.33 eV, but with an ε₂ of 6.0 that is too damped to count as a plasmon. The lowest zero that is sharp, or has little loss, is the plasmon at 12.62 eV.", "Up to 8 eV, the mean ε₂ of the transitions between bands has local peaks of 10 at 3.8 eV and 9.7 at 5.3 eV. It is already over 1 at 0.3 eV, the lowest energy that is looked at, so no onset is given. A clear window, in which it stays under 1 just above the plasmon, is looked for only where the plasmon lies under 5 eV.", "Between 0.5 and 5 eV, a small sphere of it in water absorbs with its most prominent peak at 2.23 eV, where its cross-section for each volume is 32 μm² per μm³ and ε is −0.88 + 6.3i. By 5 eV that cross-section has risen further, to 42. The sphere's plasmon needs ε₁ near −3.5 and a small ε₂.", "From 4.18 eV to 4.26 eV, ε₁ is negative for one polarisation and positive for another. But to count as hyperbolic it has to be larger in size than ε₂ in both, and no such range is 0.05 eV wide. Within that stretch it comes nearest at 4.22 eV, where ε is −0.19 + 7.4i along a, −0.11 + 7.5i along b and 0.24 + 7.2i along c."]}, "run_times": {"this_property": ["r²SCAN single point with independent-particle optics (12 atoms, 320 k-points, 80-point k-mesh for the optics, 184 bands, k·p interpolation between the k-points): 1.9 min on 4 vCPUs (AMD EPYC)."]}}